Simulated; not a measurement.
{"formula": "La3RhSe2", "space_group": "I4/mmm", "property": "relaxed structure and formation energy", "method": {"name": "r²SCAN+rVV10", "program": "dft", "known_error": "On compounds with a large volume per atom in our tests, it missed measured formation enthalpies by 0.06 eV per atom and volumes by 1.7% on average. Its competing phases and elements may have used any of our builds. Put on one zero, their energies agreed within 0.13 meV per atom in nine of ten, but about one magnetic run in fifty ended in another state."}, "notes": ["A learned potential took the relaxation's first steps, and DFT finished it. No distortion of lower symmetry was looked for, except any that an order of spins or orbitals brings, so the crystal may be unstable against one.", "The hull is built from a list of measured and predicted phases of these elements, in the same method. Most of those were relaxed by a learned potential and then loosely by DFT, which in a few left the potential's cell as it was.", "In our tests the cohesive energies of 22 transition metals missed by 0.4 eV per atom on average, and a compound carries its elements' errors in proportion.", "The states at the Fermi level are averaged over about 0.1 eV.", "A label such as La1 counts that element's sites, in the structure's order.", "The formation energy is relative to double hcp La, fcc Rh and trigonal Se.", "Our list of phases has no other structure of this formula, so none was compared."], "values": {"formation_energy_eV_per_atom": -1.725, "energy_above_hull_meV_per_atom": 50, "cohesive_energy_eV_per_atom": 5.71, "band_gap_eV": 0.0, "states_at_fermi_level_per_eV_per_atom": 0.67, "unenhanced_sommerfeld_coefficient_mJ_per_K2_per_mol_of_atoms": 1.59, "density_g_per_cm3": 6.75, "volume_Å3_per_atom": 27.8, "magnetic_order": "none", "dimensions_of_bonding": 3, "is_polar": false, "nearest_neighbours_Å": {"La–Rh": 2.74, "La–Se": 3.06}, "neighbours": {"La1": "2 Se at 3.06 Å and 4 Rh at 3.06 Å", "La2": "1 Rh at 2.74 Å and 5 Se (4 at 3.07 and 1 at 3.12 Å)", "Rh": "6 La (2 at 2.74 and 4 at 3.06 Å) [octahedron, uneven bonds]", "Se": "6 La (1 at 3.06, 4 at 3.07 and 1 at 3.12 Å) [SeLa₆ octahedron, angles 84 to 96°]"}, "lowest_mixture_of_other_formulas": [{"formula": "LaSe", "space_group": "Fm-3m", "share_of_atoms": 0.667, "formation_energy_eV_per_atom": -2.274, "structure_is_from": "the Materials Project"}, {"formula": "LaRh", "space_group": "P6_3/mmc", "share_of_atoms": 0.333, "formation_energy_eV_per_atom": -0.777, "structure_is_from": "Alexandria"}], "energy_above_that_mixture_meV_per_atom": 50}, "structure": {"cell": {"a": 4.325, "c": 17.834}, "sites": [["La", "2a", 0, 0, 0], ["La", "4e", 0, 0, 0.3464], ["Rh", "2b", 0, 0, 0.5], ["Se", "4e", 0, 0, 0.1715]], "relaxed_in": "r²SCAN+rVV10", "before_relaxation": {"source": "a calculated one from the Alexandria database", "space_group": "I4/mmm", "cell": {"a": 4.413, "c": 17.676}, "sites": [["La", "2a", 0, 0, 0], ["La", "4e", 0, 0, 0.3455], ["Rh", "2b", 0, 0, 0.5], ["Se", "4e", 0, 0, 0.171]]}}, "notes_on_the_results": {"notes": ["Through its 2 Se, La1 shares corners with 10 La (La–Se–La 84 to 180°). Through its 5 Se, La2 shares edges with 8 La, and corners with 9 La (La–Se–La 84 to 180°). That count leaves out Rh.", "The relaxed crystal is itself among the listed phases, one from Alexandria.", "No lower state came from starting with parallel or opposed spins."]}, "run_times": {"relaxation_and_ground_state": ["The learned potential PET-MAD, first guess at the structure, which DFT may not use (6 atoms): 11 s on 4 vCPUs (AMD EPYC).", "r²SCAN+rVV10 single point, 13 runs: from 4 s (6 atoms, 200 k-points, light settings) to 81 s (12 atoms, 100 k-points, spin-polarised, light settings) on 4 vCPUs, summing to 3.9 min.", "r²SCAN+rVV10 relaxation (6 atoms, 243 k-points, 5 steps): 17 s on 4 vCPUs (Intel Xeon 6975P-C).", "r²SCAN+rVV10 single point with band energies (6 atoms, 243 k-points, bands at 157 k-points): 27 s on 4 vCPUs (Intel Xeon Platinum 8375C).", "Together these used 19 vCPU-minutes."]}}